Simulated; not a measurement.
{"material": "amorphous Ta₅₂Ba₁₉La₁₇Ge₁₂ oxide", "nominal_atomic_percent": {"Ba": 6.37, "Ge": 4.02, "La": 5.7, "O": 66.5, "Ta": 17.42}, "how_its_cells_were_made": "The learned potential PET-MAD-S 1.6 cooled 6 melts of about 102 atoms (starting temperature 4100 to 4500 K) at 91 to 99 K/ps, with its pressure corrected to DFT's, to 45% of their starting temperature, and then to 300 K in a few ps. VASP, in r²SCAN+rVV10 without spin, then relaxed each glass's atoms and volume at 0 K. Springs kept the hot anions from pairing. So fast a quench leaves more disorder than a real glass has, and the composition may really crystallise or unmix.", "cells": 6, "density": {"method": "The volume that VASP's r²SCAN+rVV10 gave after the learned potential's quench.", "known_error": "It was 4% from the measured density (root mean square) in 45 oxide glasses and dense films.", "g_per_cm3": 6.88}, "thermal_conductivity": {"method": "Calculated by the harmonic theory of Allen and Feldman, in r²SCAN+rVV10 without spin, by our plane-wave PAW DFT code. That relaxed each cell's atoms again at its volume, to 0.003 eV/Å, and found its force constants by perturbation theory, at 500 eV and Γ. They were interpolated to 4×4×4 wavevectors, with the long-ranged forces of the Born charges. A mode's diffusivity sums its couplings to the others by the heat flux, and we gave that sum's delta function a Gaussian's standard deviation of 0.92 to 1 meV, which is four spacings of the lower half of the modes. The modes have Bose–Einstein statistics, and the structure is frozen at every temperature. Anharmonicity, the long free paths of sound waves, any electrons' heat and a film's interfaces are left out.", "known_error": "It usually reads low, and it failed its check on films. For about 55 bulk oxide glasses at room temperature, it gave a median 0.8 of the measured value, and 0.65 to 1.1 for eight in ten. About a quarter of those were measured as diffusivities, which we multiplied by our own heat capacities. For 19 oxide and nitride films the median was 0.8 too, but that range was 0.5 to 1.6, and it predicted the changes between one laboratory's films no better than assuming none. In–Zn and In–Ga–Zn oxides read 0.45 to 0.75, and no oxide of Hf or Zr could be checked. Other temperatures are nearly unchecked, and the cold values can be much lower still, as Si₃N₄'s was at 100 K.", "numerical_tests": "In tests on three to fourteen oxide cells each, other k-points, a higher cutoff or HSE06 moved the value at 300 K by under 2%. Twice the atoms moved Al₂O₃'s by 2%, and SiO₂'s by −1 ± 8%. VASP's force constants, with our own sum, agreed within 3% in two cells.", "cautions": ["Some of these results are doubtful; see the notes after them."], "at_300_k_w_per_m_k": 0.589, "its_standard_error_over_the_cells": 0.009, "by_cell_at_300_k_w_per_m_k": {"1": 0.604, "2": 0.571, "3": 0.624, "4": 0.571, "5": 0.579, "6": 0.585}, "thermal_diffusivity_at_300_k_mm2_per_s": 0.278, "by_temperature_w_per_m_k": {"100 K": 0.338, "150 K": 0.435, "200 K": 0.503, "250 K": 0.553, "300 K": 0.589, "400 K": 0.636, "500 K": 0.662, "600 K": 0.679}, "notes_on_the_results": {"cautions": ["In cell 5, some interpolated modes away from Γ are imaginary, and are left out."]}}, "minimum_thermal_conductivity": {"method": "Cahill and Pohl's formula, for comparison, with the speeds of sound from Voigt's averages of VASP's r²SCAN+rVV10 elastic constants. For those a learned potential proposed how the ions follow a strain.", "known_error": "For about 75 oxides and nitrides, the value at 300 K was a median 1.0 times the measured one, and 0.7 to 1.6 for eight in ten. Such cells' Young's moduli average about a fifth under the measured ones, so the speeds are probably a tenth low.", "longitudinal_and_transverse_speeds_km_per_s": [3.83, 2.03], "at_300_k_w_per_m_k": 0.68, "at_high_temperature_w_per_m_k": 0.72}, "thermodynamics": {"method": "Our harmonic sums over the same r²SCAN+rVV10 modes of our DFT code, at constant volume.", "known_error": "They weren't checked against measurements. They leave out anharmonicity, expansion, the glass transition and the configurational entropy.", "heat_capacity_j_per_g_k": {"100 K": 0.148, "150 K": 0.207, "200 K": 0.251, "250 K": 0.284, "300 K": 0.308, "400 K": 0.341, "500 K": 0.36, "600 K": 0.372}, "vibrational_entropy_at_300_k_j_per_k_and_mole_of_atoms": 22.7, "zero_point_energy_mev_per_atom": 65.7}, "vibrations": {"method": "Our sums over the same harmonic r²SCAN+rVV10 modes and Allen–Feldman diffusivities of our DFT code, with the cells pooled. A participation ratio is 1 where all atoms share a mode's energy equally.", "known_error": "They weren't checked against measurements. In four cells of various glasses, VASP's wavenumbers agreed within about 5 cm⁻¹ (root mean square). So small a cell describes the lowest band poorly, and overstates a localised mode's participation ratio.", "columns": ["per cent of the modes", "their mean diffusivity in mm²/s", "per cent of the conductivity at 300 K", "their mean participation ratio at Γ", "per cent of the infrared intensity at Γ, by the Born charges of every cell"], "by_wavenumber_per_cm": {"0 to 50": [3.8, 0.585, 10.4, 0.19, 0.3], "50 to 100": [11.0, 0.407, 20.8, 0.23, 1.2], "100 to 150": [10.4, 0.314, 15.0, 0.29, 2.8], "150 to 200": [9.2, 0.235, 9.6, 0.36, 3.6], "200 to 250": [8.6, 0.219, 8.0, 0.35, 5.3], "250 to 300": [7.4, 0.228, 6.9, 0.34, 7.2], "300 to 350": [6.9, 0.243, 6.5, 0.32, 10.5], "350 to 400": [6.6, 0.242, 5.8, 0.3, 8.1], "400 to 450": [5.4, 0.209, 3.8, 0.25, 5.7], "450 to 500": [4.5, 0.191, 2.7, 0.19, 6.1], "500 to 550": [3.4, 0.162, 1.6, 0.15, 6.2], "550 to 600": [3.2, 0.203, 1.7, 0.13, 8.4], "600 to 650": [3.3, 0.196, 1.5, 0.15, 9.6], "650 to 700": [3.8, 0.243, 1.9, 0.16, 9.1], "700 to 750": [3.2, 0.25, 1.5, 0.18, 8.3], "750 to 800": [2.7, 0.269, 1.2, 0.17, 3.4], "800 to 850": [2.6, 0.163, 0.6, 0.11, 2.1], "850 to 900": [2.8, 0.096, 0.3, 0.11, 1.4], "900 to 950": [1.1, 0.055, 0.1, 0.07, 0.6], "950 to 1000": [0.2, 0.014, 0.0, 0.04, 0.2]}}, "dielectric_response": {"method": "Perturbation theory in r²SCAN+rVV10 by our DFT code, on a shifted 2×2×2 mesh, with the ions' part from the harmonic modes at Γ. One soft mode can dominate that part in a cell, so these are medians over every cell.", "known_error": "These weren't themselves checked against measurements. In 356 oxide cells both constants were a median 2% above those of a method in VASP, whose static constant erred by about 25% against measured oxides. That one was 1.6 to 1.8 times too high for five of nine films with much La or Zr, and only 0.4 to 0.6 of the four highest measured constants, those of Nb₂O₅, SrTa₂O₆, LaLuO₃ and a bismuth borate.", "electronic_dielectric_constant": 3.86, "static_dielectric_constant": 18.6, "mean_born_charges_e": {"Ba": 2.86, "Ge": 3.64, "La": 4.32, "O": -2.3, "Ta": 5.45}}, "run_times": ["r²SCAN+rVV10 relaxation, perturbation theory with a field and Allen–Feldman sums in our DFT code, 6 runs (98 to 104 atoms): 642 to 801 s each on 16 vCPUs (AMD EPYC)."]}